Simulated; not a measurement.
{"formula": "Tl2PmTbSe4", "space_group": "P2/m", "property": "effective masses", "method": {"name": "r²SCAN+rVV10 without spin–orbit coupling or phonons, as the bare bands' conductivity masses, averaged over each edge's carriers at 300 K", "program": "Our DFT code and BoltzTraP2 26.3.1", "known_error": "We have no test with 4f electrons in the core, and in our tests against HSE06 with spin–orbit coupling, r²SCAN's mean masses were 8% off for the electrons of 12 semiconductors and 13% off for the holes of nine, which were mostly too light."}, "notes": ["A carrier's mass is the harmonic mean over directions.", "The distance to the next band is the least at one k-point, among the states within 0.1 eV of the edge.", "Spin–orbit coupling on its heavy atoms can change the masses markedly.", "Real 4f levels, which are left out, can lie within the gap, and then take the place of a band edge.", "Coordinates of k are in the reciprocal axes of the conventional cell.", "The remaining notes are on the crystal's structure and ground state.", "Pm and Tb are calculated as trivalent, with their 4f electrons held in the core, so those moments and levels are left out. Their PAW files are pslibrary's, regenerated with an added f projector that was set by agreement with VASP.", "The gap in r²SCAN+rVV10 is typically 20 to 30% too narrow, by our tests.", "The ground state's values with spin–orbit coupling are our DFT code's without it, plus the changes that VASP finds in r²SCAN, since our DFT code can't add it with our PAW files that hold 4f electrons in the core."], "structure": {"cell": {"a": 7.27, "b": 4.196, "c": 8.055, "beta": 107.49}, "sites": [["Tl", "1a", 0, 0, 0], ["Tl", "1e", 0.5, 0.5, 0], ["Pm", "1f", 0, 0.5, 0.5], ["Tb", "1g", 0.5, 0, 0.5], ["Se", "2m", 0.2421, 0, 0.7107], ["Se", "2n", 0.2691, 0.5, 0.2918]], "relaxed_in": "r²SCAN+rVV10", "starting_structure": "a calculated one from the Alexandria database"}, "values": {"electron_mass_mₑ": 0.8, "electron_masses_by_direction_mₑ": {"along a": 0.48, "along b": 0.66, "normal to the ab plane": 6.1}, "electron_density_of_states_mass_mₑ": 1.3, "effective_density_of_conduction_states_at_300_K_per_cm3": 3.9e+19, "conduction_bottom_at": "zone-boundary point k = (0.5, 0.5, −0.5)", "distance_to_the_next_conduction_band_eV": 0.08, "hole_mass_mₑ": 0.28, "hole_masses_by_direction_mₑ": {"normal to the ab plane": 0.17, "along b": 0.41, "along a": 0.41}, "hole_density_of_states_mass_mₑ": 0.3, "effective_density_of_valence_states_at_300_K_per_cm3": 4e+18, "valence_top_at": "zone-boundary point k = (0, 0, 0.5)", "distance_to_the_next_valence_band_eV": 0.89}, "ground_state": {"method": "r²SCAN+rVV10", "program": "our DFT code", "energy_above_hull_meV_per_atom": 2, "magnetic_order_without_4f_moments": "none"}, "run_times": {"this_property": ["Our DFT code, r²SCAN+rVV10 single point with band energies (8 atoms, 36 k-points, bands at 64 k-points): 24 s on 4 vCPUs (Intel Xeon).", "Our DFT code, r²SCAN+rVV10 single point with band energies, 5 runs (8 atoms, 36 k-points): from 11 s (bands at 120 k-points) to 20 s (bands at 320 k-points) on 16 vCPUs (Intel Xeon), summing to 78 s.", "BoltzTraP2, band interpolation and Boltzmann transport (8 atoms, 4 bands, 685 irreducible k-points): 31 s on 4 vCPUs (AMD EPYC).", "Together these used 24 vCPU-minutes."]}}